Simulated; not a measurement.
{"series": "The ions of MCpH(CO)2, in the gas", "what_changes": "the central atom, M", "about": "These values are gathered from the members' own records, and the series may have further members that aren't given here. A pair of members is compared in the methods that have both. The methods disagree on it if two put it in opposite orders, each by more than any stated margin, and it's otherwise too close to tell if one is within that margin. Signs are counted likewise. A percentage is null where the mean size is within the margin. Agreement between methods doesn't show that they're right.", "quantities": [{"quantity": "the vertical ionisation energy, in eV", "methods_and_checks": ["Single points in PySCF, in a triple-zeta basis with diffuse functions (quadruple zeta for CCSD(T)), on ωB97X-D3(BJ) structures, with a shared spin–orbit shift and, unless the value is vertical, zero-point energy. A member may never have been made. The check that follows covers only the members that are marked as within it. On 24 measured vertical ionisation energies of transition metals' compounds (d⁰ and d¹⁰ halides and oxides, metallocenes and two carbonyls), ωB97M-V is off by a mean of 0.22 eV (2.3%), which passes the limit of 5% that was set beforehand, as do its trends."], "members": [{"member": "MoCpH(CO)2", "note": "The triplet of MoCpH(CO)2 lies too close to its singlet to be sure of its spin.", "ωB97M-V": 7.39, "PBE0-D3(BJ)": 7.47, "r²SCAN-D4": 7.51, "B2GP-PLYP-D3(BJ)": 7.56}, {"member": "FeCpH(CO)2", "ωB97M-V": 7.86, "PBE0-D3(BJ)": 7.84, "r²SCAN-D4": 8.01, "B2GP-PLYP-D3(BJ)": 8.32}, {"member": "RuCpH(CO)2", "ωB97M-V": 8.37, "PBE0-D3(BJ)": 8.35, "r²SCAN-D4": 8.32, "B2GP-PLYP-D3(BJ)": 8.53}], "agreement": {"margin": 0.05, "all methods": {"on_each_member's_sign": {"agree": 3, "disagree": 0}, "on_each_pair's_order": {"agree": 3, "disagree": 0}}, "PBE0-D3(BJ) against ωB97M-V": {"on_each_member's_sign": {"agree": 3, "disagree": 0}, "on_each_pair's_order": {"agree": 3, "disagree": 0}, "mean_difference": 0.0133, "mean_absolute_difference_as_percent_of_the_mean_size": 0.5, "mean_absolute_difference_in_changes_between_members_as_percent_of_their_mean_size": 10.2}, "r²SCAN-D4 against ωB97M-V": {"on_each_member's_sign": {"agree": 3, "disagree": 0}, "on_each_pair's_order": {"agree": 3, "disagree": 0}, "mean_difference": 0.0733, "mean_absolute_difference_as_percent_of_the_mean_size": 1.4, "mean_absolute_difference_in_changes_between_members_as_percent_of_their_mean_size": 20.4}, "B2GP-PLYP-D3(BJ) against ωB97M-V": {"on_each_member's_sign": {"agree": 3, "disagree": 0}, "on_each_pair's_order": {"agree": 3, "disagree": 0}, "mean_difference": 0.263, "mean_absolute_difference_as_percent_of_the_mean_size": 3.3, "mean_absolute_difference_in_changes_between_members_as_percent_of_their_mean_size": 30.6}}}, {"quantity": "the adiabatic ionisation energy, in eV", "methods_and_checks": ["Single points in PySCF, in a triple-zeta basis with diffuse functions (quadruple zeta for CCSD(T)), on ωB97X-D3(BJ) structures, with a shared spin–orbit shift and, unless the value is vertical, zero-point energy. A member may never have been made. Each ion has the lowest form that any start reached. Other isomers weren't searched for, and may lie lower. The check that follows covers only the members that are marked as within it. On 23 measured adiabatic ionisation energies of transition metals' compounds (small oxides, carbonyls, Cp compounds and three monofluorides), ωB97M-V is off by a mean of 0.22 eV (2.9%), which passes the limit of 5% that was set beforehand, as do its trends."], "members": [{"member": "MoCpH(CO)2", "note": "The triplet of MoCpH(CO)2 lies too close to its singlet to be sure of its spin.", "ωB97M-V": 7.05, "PBE0-D3(BJ)": 7.19, "r²SCAN-D4": 7.28, "B2GP-PLYP-D3(BJ)": 7.27}, {"member": "FeCpH(CO)2", "ωB97M-V": 7.39, "PBE0-D3(BJ)": 7.45, "r²SCAN-D4": 7.69, "B2GP-PLYP-D3(BJ)": 8.08}, {"member": "RuCpH(CO)2", "ωB97M-V": 7.73, "PBE0-D3(BJ)": 7.79, "r²SCAN-D4": 7.85, "B2GP-PLYP-D3(BJ)": 7.93}], "agreement": {"margin": 0.05, "all methods": {"on_each_member's_sign": {"agree": 3, "disagree": 0}, "on_each_pair's_order": {"agree": 2, "disagree": 1}}, "PBE0-D3(BJ) against ωB97M-V": {"on_each_member's_sign": {"agree": 3, "disagree": 0}, "on_each_pair's_order": {"agree": 3, "disagree": 0}, "mean_difference": 0.0867, "mean_absolute_difference_as_percent_of_the_mean_size": 1.2, "mean_absolute_difference_in_changes_between_members_as_percent_of_their_mean_size": 11.8}, "r²SCAN-D4 against ωB97M-V": {"on_each_member's_sign": {"agree": 3, "disagree": 0}, "on_each_pair's_order": {"agree": 3, "disagree": 0}, "mean_difference": 0.217, "mean_absolute_difference_as_percent_of_the_mean_size": 2.9, "mean_absolute_difference_in_changes_between_members_as_percent_of_their_mean_size": 26.5}, "B2GP-PLYP-D3(BJ) against ωB97M-V": {"on_each_member's_sign": {"agree": 3, "disagree": 0}, "on_each_pair's_order": {"agree": 2, "disagree": 1}, "mean_difference": 0.37, "mean_absolute_difference_as_percent_of_the_mean_size": 5.0, "mean_absolute_difference_in_changes_between_members_as_percent_of_their_mean_size": 72.1}}}, {"quantity": "the adiabatic electron affinity, in eV", "methods_and_checks": ["Single points in PySCF, in a triple-zeta basis with diffuse functions (quadruple zeta for CCSD(T)), on ωB97X-D3(BJ) structures, with a shared spin–orbit shift and, unless the value is vertical, zero-point energy. A member may never have been made. Each ion has the lowest form that any start reached. Other isomers weren't searched for, and may lie lower. The check that follows covers only the members that are marked as within it. On 36 measured adiabatic electron affinities of transition metals' compounds (mostly oxides and carbonyls, with only two halides), ωB97M-V is off by a mean of 0.20 eV (9.8%), which passes the limit of 12% that was set beforehand, as do its trends."], "members": [{"member": "MoCpH(CO)2", "note": "The triplet of MoCpH(CO)2 lies too close to its singlet to be sure of its spin.", "ωB97M-V": 1.77, "PBE0-D3(BJ)": 1.82, "r²SCAN-D4": 1.94, "B2GP-PLYP-D3(BJ)": 1.93}, {"member": "FeCpH(CO)2", "note": "The double hybrid lies 0.61 eV outside the other functionals' range for this value. Either side may be wrong, as where one determinant describes a species badly. In the reference determinant of B2GP-PLYP-D3(BJ), FeCpH(CO)2⁻ is a mixture of spins (⟨S²⟩ is 1.22, against 0.75 for a pure doublet), which makes B2GP-PLYP-D3(BJ) less sure.", "ωB97M-V": 0.13, "PBE0-D3(BJ)": 0.22, "r²SCAN-D4": 0.34, "B2GP-PLYP-D3(BJ)": -0.48}, {"member": "RuCpH(CO)2", "note": "In ωB97M-V the anion lies above the neutral and a free electron, so it's at best metastable. "}]}, {"quantity": "the peak of the total cross section for ionisation by electrons, in Å²", "methods_and_checks": ["The binary-encounter-Bethe (BEB) model, on PySCF's Hartree–Fock orbitals with its threshold moved to DFT's ionisation energy, or on G₀W₀'s levels from ωB97X-D3(BJ). Both have core potentials beyond Ne. On 1 measured peak cross section of a transition metal's compound, BEB on Hartree–Fock's levels is off by 0.30 Å² (2.0%), but that is too few to judge."], "members": [{"member": "MoCpH(CO)2", "note": "The triplet of MoCpH(CO)2 lies too close to its singlet to be sure of its spin.", "BEB on Hartree–Fock's levels": 21.6, "BEB on G₀W₀'s levels": 24.9}, {"member": "FeCpH(CO)2", "BEB on Hartree–Fock's levels": 18.7, "BEB on G₀W₀'s levels": 21.7}, {"member": "RuCpH(CO)2", "BEB on Hartree–Fock's levels": 20.4, "BEB on G₀W₀'s levels": 24.0}], "agreement": {"BEB on G₀W₀'s levels against BEB on Hartree–Fock's levels": {"on_each_member's_sign": {"agree": 3, "disagree": 0}, "on_each_pair's_order": {"agree": 3, "disagree": 0}, "mean_difference": 3.3, "mean_absolute_difference_as_percent_of_the_mean_size": 16.3, "mean_absolute_difference_in_changes_between_members_as_percent_of_their_mean_size": 20.7}}}, {"quantity": "the mean static electronic polarisability, in Å³", "methods_and_checks": ["ωB97M-V without its VV10 term, in PySCF, with all electrons in x2c-TZVPPall and diffuse functions. The polarisability is the electronic part alone, from the dipole in small static fields. The check that follows covers only the members that are marked as within it. On 16 measured polarisabilities (of hydrides, halides, three metallocenes and OsO4), ωB97M-V is off by a mean of 0.31 Å³ (3.6%), which passes the limit of 6% that was set beforehand, as do its trends."], "members": [{"member": "MoCpH(CO)2", "note": "The triplet of MoCpH(CO)2 lies too close to its singlet to be sure of its spin.", "ωB97M-V": 18.6}, {"member": "FeCpH(CO)2", "ωB97M-V": 15.8}, {"member": "RuCpH(CO)2", "ωB97M-V": 17.1}]}]}